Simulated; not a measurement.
{"formula": "ZrIr2", "space_group": "Fd-3m", "property": "plasma frequency and Fermi velocity", "method": {"name": "r²SCAN", "program": "The DFT code and BoltzTraP2 26.3.1", "known_error": "In our tests on 28 metals, its plasma frequencies missed the measured ones by 13% in the median and were mostly too high, most of all in the magnets Fe and FeSn, at 1.7 and 2.6 times the measured."}, "notes": ["BoltzTraP2 interpolated the bands from 84 irreducible k-points. The sums over the Fermi surface are at 300 K, without spin–orbit coupling. The plasma frequency is Drude's, unscreened. All electrons are taken to have one mean free path λ, which isn't calculated. Correlations that make electrons heavier are left out.", "The remaining notes are on the crystal's structure and ground state.", "A real form can lie above another if it is made at high pressure or temperature. DFT can also misrank two forms, as r²SCAN puts rutile above anatase, and hcp Co above bcc."], "values": {"plasma_frequency_eV": 4.95, "rms_fermi_velocity_1e5_m_per_s": 4.28, "resistivity_times_mean_free_path_1e-16_ohm_m2": 8.74}, "structure": {"origin_choice": 2, "cell": {"a": 7.385}, "sites": [["Zr", "8a", 0.125, 0.125, 0.125], ["Ir", "16d", 0.5, 0.5, 0.5]], "relaxed_in": "r²SCAN", "starting_structure": "a measured one from the Crystallography Open Database"}, "ground_state": {"method": "r²SCAN", "program": "dft", "energy_above_hull_meV_per_atom": 117, "magnetic_order": "none"}, "notes_on_the_results": {"notes": ["The remaining notes are on the crystal's structure and ground state.", "The crystal lies 117 meV per atom above another structure of this formula, one from Alexandria in space group I4_1/amd."]}, "run_times": {"this_property": ["r²SCAN single point with band energies, 3 runs (6 atoms, 432 k-points): from 7 s (bands at 35 k-points) to 16 s (bands at 320 k-points) on 4 vCPUs (AMD EPYC), summing to 32 s.", "BoltzTraP2, band interpolation and Boltzmann transport, 2 runs (6 atoms, 6 bands): 5 s (84 irreducible k-points) and 6 s (35 irreducible k-points) on 4 vCPUs (AMD EPYC).", "Together these used 2.9 vCPU-minutes."]}}